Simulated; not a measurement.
{"formula": "Sc3Rh2Cu", "space_group": "P4/mmm", "property": "electric field gradients and quadrupole couplings", "method": {"name": "r²SCAN", "program": "dft", "known_error": "In our tests on 74 crystals, 83 quadrupole couplings of various elements lay typically 10% from the measured ones, and within 25% four times in five, though small ones can be far off."}, "notes": ["The gradients are for atoms at rest. Vzz is the tensor's principal value of largest size. A coupling is the size of eQVzz/h, for the isotope's tabulated quadrupole moment Q (Stone, IAEA, INDC(NDS)-0833, 2021). A site's number counts its element's sites in the structure's order."], "caution": "Some of these results are doubtful; see the notes after them.", "structure": {"cell": {"a": 3.189, "c": 9.857}, "sites": [["Sc", "1a", 0, 0, 0], ["Sc", "2g", 0, 0, 0.3309], ["Rh", "2h", 0.5, 0.5, 0.1665], ["Cu", "1d", 0.5, 0.5, 0.5]], "relaxed_in": "r²SCAN", "starting_structure": "a calculated one from the Alexandria database"}, "values": {"sites": {"Sc1": {"Vzz_1e21_V_per_m2": -0.89, "asymmetry": 0.0, "isotope": "45Sc", "quadrupole_coupling_size_MHz": 4.73, "highest_NQR_line_MHz": 1.01}, "Sc2": {"Vzz_1e21_V_per_m2": -0.97, "asymmetry": 0.0, "isotope": "45Sc", "quadrupole_coupling_size_MHz": 5.15, "highest_NQR_line_MHz": 1.1}, "Rh": {"Vzz_1e21_V_per_m2": 1.5, "asymmetry": 0.0}, "Cu": {"Vzz_1e21_V_per_m2": 0.83, "asymmetry": 0.0, "Vzz_axis": "along c", "isotope": "63Cu", "quadrupole_coupling_size_MHz": 4.43, "highest_NQR_line_MHz": 2.22}}}, "ground_state": {"method": "r²SCAN", "program": "dft", "energy_above_hull_meV_per_atom": 7, "magnetic_order": "none"}, "notes_on_the_results": {"notes": ["At Cu, a coarser mesh of k-points changes the gradient by 10%.", "By Löwdin's projections, Cu's d orbitals hold 9.69 electrons, and dxy + dx²−y² − (dxz + dyz)/2 − dz² is −0.01, with z along the axis of Vzz. These counts move charge from anions to cations, so they compare only between sites with like neighbours, and to about 0.03 electron. A positive imbalance makes Vzz more positive, but uneven p orbitals, which aren't counted, often outweigh it.", "At Sc1, Sc2 and Rh, a coarser mesh of k-points may change the gradient by up to a quarter, or by 0.04 × 10²¹ V/m² where it is small."]}, "run_times": {"this_property": ["r²SCAN single point with electric field gradients (6 atoms, 3,888 k-points): 13 s on 16 vCPUs (AMD EPYC).", "r²SCAN single point with electric field gradients (6 atoms, 1,960 k-points): 23 s on 4 vCPUs (AMD EPYC).", "r²SCAN single point (6 atoms, 864 k-points): 17 s on 4 vCPUs (AMD EPYC).", "Together these used 6.1 vCPU-minutes."]}}